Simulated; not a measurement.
{"formula": "Ga4GeSb2Te", "space_group": "I-42m", "property": "point defect", "of": {"defect": "N on Ge's site"}, "method": {"name": "HSE06 supercell at one k-point, with the atoms held where r²SCAN+rVV10 left them after a search in PBEsol, and corrected for its size", "program": "VASP 6.6.1, with our DFT code for the band gap and the permittivities, our DFT code for the step to the valence-band top, and pydefect 0.10.1 for the correction", "known_error": "Twenty donors' levels were 0.13 eV from measured ones on average, but the eight deeper than 0.1 eV were 0.3 off and the worst 1.2. Any check of this hybrid's levels against measurement, here or in the notes, used r²SCAN's step from the supercell's highest filled level to the valence-band top. None was repeated with the hybrid's own step, which is used here. That step is calculated in our DFT code, and is taken to be the same in VASP."}, "notes": ["Charges from +1 to −3 were calculated, in a supercell of 48 atoms whose images lie 11.3 Å apart. There, at one mean-value k-point, away from Γ, VASP relaxed 16 defect structures with PBEsol, and then, with r²SCAN+rVV10, the best at each charge that the defect held. A relaxation stops, often at its first step in the second functional, once it is predicted to gain under 4 meV more in the first or 8 meV in the second, and that gain is counted. One that runs out of steps may have up to 50 meV left. The size correction (after Kumagai and Oba) uses a static permittivity of 16.1 to 16.5 by axis.", "Only the nearest neighbours are listed, so longer bonds may be left out.", "The remaining notes are on the crystal's structure and ground state.", "The ground state's two gaps alone don't show whether spin–orbit coupling has inverted the bands.", "Without spin–orbit coupling, a narrow gap in r²SCAN+rVV10 of a compound of Sb, Te, Hg or Tl can be too wide as well as too narrow.", "With spin–orbit coupling a gap in r²SCAN+rVV10 is usually too narrow, unless the bands are inverted, so it needn't be nearer the real one than the gap without."], "caution": "Some of these results are doubtful; see the notes after them.", "values": {"host_band_gap_eV": 0.91, "stable_charges": [1, 0], "further_charges_may_be_stable": true, "transition_levels": [{"charges": "+1/0", "above_valence_band_eV": null, "below_conduction_band_eV": null}]}, "structure": {"cell": {"a": 6.022, "c": 12.047}, "sites": [["Ga", "8i", 0.228, 0.228, 0.1223], ["Ge", "2a", 0, 0, 0], ["Sb", "4d", 0, 0.5, 0.25], ["Te", "2b", 0, 0, 0.5]], "relaxed_in": "r²SCAN+rVV10", "starting_structure": "a calculated one, made by putting other elements into a structure from the Materials Project or the Crystallography Open Database and relaxing it with the learned potential PET-OMat"}, "ground_state": {"method": "r²SCAN+rVV10", "program": "our DFT code", "energy_above_hull_meV_per_atom": 5, "magnetic_order": "none"}, "notes_on_the_results": {"notes": ["VASP then ran HSE06 on four of the defect's structures and on the perfect cell, with the atoms held. Those are the states that were stable in r²SCAN or might become so, and the hybrid hasn't tested any other charge. The valence-band top is the perfect cell's highest level, moved by HSE06's own step from its k-point to the true top, and the gap of 0.9 eV is HSE06's by our DFT code. These values leave out spin–orbit coupling, which narrows the ground state's gap by 0.19 eV. The step from the perfect cell's highest filled level to the valence-band top is 0.52 eV, by two HSE06 runs in our DFT code on r²SCAN+rVV10's structures: the perfect supercell at its one k-point, and the crystal's own cell on a k-mesh. Having only one k-point shifts that level, usually downwards through the exact exchange, and counting the step from it cancels that error.", "A carrier is widely spread in the hybrid. In so small a cell its exchange with itself and the size correction then make its level too deep, so that isn't settled.", "A charge of −1 isn't counted, since its last carriers are probably the band's own, which only so small a cell holds near the defect.", "As the Fermi level rises through the gap, the defect's charge seems to go from +1 to 0, then −1. (+1/0) isn't settled, and came out 0.64 eV above the valence-band top and 0.27 eV below the conduction-band bottom. (0/−1) isn't settled, and came out 0.84 eV above the valence-band top and 0.07 eV below the conduction-band bottom.", "Counting from the valence-band top, the study from r²SCAN+rVV10's energies, in the same gap, has (+1/0) at 0.72 eV.", "At a charge of +1, it has 4 Ga at 2.07 Å, where Ge had 4 Ga at 2.44 Å. At a charge of 0, with one unpaired electron and 37% of the atoms' spin on three Ga and one N, it has 4 Ga at 2.06 Å, where Ge had 4 Ga at 2.44 Å. At a charge of −1, it has 4 Ga at 2.05 Å, where Ge had 4 Ga at 2.44 Å.", "At a charge of −1 a carrier has a wide orbital, which in so small a cell gains up to 0.10 eV too much by exchange with itself, so it may be bound that much less.", "At a charge of −1 the extra electrons spread widely from each of the search's usual starting structures that settled in PBEsol, whose conduction band lies too low. So three distorted starting structures were relaxed again at a k-point where that band lies 0.45 eV higher. The lowest structure that kept those electrons localised wasn't the best at that charge back at the usual k-point. A DX centre isn't ruled out."]}, "run_times": {"this_property": ["Our DFT code, r²SCAN single point, 2 runs (8 atoms): 8 s (75 k-points) and 9 s (200 k-points) on 4 vCPUs (Intel Xeon).", "Our DFT code, r²SCAN single point with band energies, 3 runs (8 atoms, 5×5×5 k-mesh): from 9 s (bands at 4 k-points) to 20 s (bands at 70 k-points) on 4 vCPUs (Intel Xeon), summing to 39 s.", "Our DFT code, HSE06 single point with band energies (8 atoms, 75 k-points, bands at 1 k-point): 53 s on 16 vCPUs (AMD EPYC).", "Our DFT code, r²SCAN DFPT Γ-point phonons, permittivity and Born charges with their ground state (8 atoms, 200 k-points, further k-points of its own for the field's response): 2.4 min on 16 vCPUs (Intel Xeon).", "pydefect, finite-size charge corrections, 23 runs: 2 to 3 s each on 4 vCPUs (AMD EPYC), summing to 54 s.", "Our DFT code, HSE06 single point of the perfect supercell for the step to the valence-band top (48 atoms, 1 k-point): 55 s on 16 vCPUs (Intel Xeon).", "Our DFT code, HSE06 single point with band edges for the step to the valence-band top (8 atoms, 100 k-points): 18 s on 16 vCPUs (Intel Xeon).", "Its runs, timed or not, include those on the perfect crystal, and the semilocal search for the defect's structures."]}}